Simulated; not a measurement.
{"formula": "Rb2GaAs2", "space_group": "P2_1/c", "property": "spin–orbit splittings at the band edges", "method": {"name": "r²SCAN with spin–orbit coupling", "program": "dft", "known_error": "In our tests on 11 semiconductors with no atom heavier than tellurium, r²SCAN's split-off energies were typically 5% under the measured ones (in Carrier and Wei, arXiv:cond-mat/0403409), while its gaps are usually too narrow, and its spin splittings have had only one test against measurement (Sakano et al., arXiv:1205.3005)."}, "notes": ["The bands, and so the gap, were made self-consistent with spin–orbit coupling, with no atom moved.", "The crystal has an inversion, which with time reversal keeps every level twofold, so no band's spins are split.", "Coordinates of k are in the reciprocal axes of the conventional cell.", "The remaining notes are on the crystal's structure and ground state.", "The gap in r²SCAN+rVV10 is typically 20 to 30% too narrow, by our tests."], "values": {"r²SCAN_gap_without_the_coupling_eV": 1.35, "r²SCAN_gap_with_the_coupling_eV": 1.35, "valence_top_at": "zone-boundary point k = (0.5, 0, 0)", "conduction_bottom_at": "Γ", "valence_spin_splitting_meV": 0, "valence_spin_splitting_coefficient_α_eV_Å": 0, "conduction_spin_splitting_meV": 0, "conduction_spin_splitting_coefficient_α_eV_Å": 0}, "structure": {"cell": {"a": 8.946, "b": 14.69, "c": 11.629, "beta": 118.32}, "sites": [["Rb", "4e", 0.0005, 0.1139, 0.4322], ["Rb", "4e", 0.0817, 0.1349, 0.9049], ["Rb", "4e", 0.2837, 0.6098, 0.4728], ["Rb", "4e", 0.475, 0.6282, 0.9613], ["Ga", "4e", 0.3626, 0.2136, 0.7466], ["Ga", "4e", 0.4995, 0.5607, 0.2586], ["As", "4e", 0.1281, 0.1954, 0.2149], ["As", "4e", 0.2253, 0.0388, 0.2211], ["As", "4e", 0.3005, 0.0536, 0.7456], ["As", "4e", 0.3864, 0.7126, 0.2264]], "relaxed_in": "r²SCAN+rVV10", "starting_structure": "a measured one from the Crystallography Open Database"}, "ground_state": {"method": "r²SCAN+rVV10", "program": "dft", "energy_above_hull_meV_per_atom": 0, "magnetic_order": "none"}, "notes_on_the_results": {"notes": ["Without the coupling, neither edge is a threefold level that lies clear of the other bands, so no split-off energy is given."]}, "run_times": {"this_property": ["r²SCAN single point (40 atoms, 8 k-points): 45 s on 4 vCPUs (Intel Xeon).", "r²SCAN single point (40 atoms, 40 k-points): 30 s on 16 vCPUs (Intel Xeon).", "r²SCAN single point with band energies, 3 runs (40 atoms, 8 k-points): from 31 s (bands at 22 k-points) to 43 s (bands at 20 k-points) on 16 vCPUs (Intel Xeon), summing to 1.9 min.", "r²SCAN+SOC single point with band energies (40 atoms, 8 k-points, with a search for the band edges over many further k-points): 2.5 min on 16 vCPUs (Intel Xeon).", "Together these used 83 vCPU-minutes."]}}